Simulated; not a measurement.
{"formula": "HfZrCu2Ga2", "space_group": "P-6m2", "property": "electric field gradients and quadrupole couplings", "method": {"name": "r²SCAN", "program": "dft", "known_error": "In our tests on 74 crystals, 83 quadrupole couplings of various elements lay typically 10% from the measured ones, and within 25% four times in five, though small ones can be far off."}, "notes": ["The gradients are for atoms at rest. Vzz is the tensor's principal value of largest size. A coupling is the size of eQVzz/h, for the isotope's tabulated quadrupole moment Q (Stone, IAEA, INDC(NDS)-0833, 2021).", "Spin–orbit coupling is left out, which can move the gradients at and beside Hf. In our tests it moved some heavy elements' by next to nothing, and Bi's in Bi₂Se₃ by over half."], "caution": "Some of these results are doubtful; see the notes after them.", "values": {"sites": {"Hf": {"Vzz_1e21_V_per_m2": -24.7, "asymmetry": 0.0, "isotope": "177Hf", "quadrupole_coupling_size_MHz": 2012, "highest_NQR_line_MHz": 431}, "Zr": {"Vzz_1e21_V_per_m2": -6.6, "asymmetry": 0.0, "isotope": "91Zr", "quadrupole_coupling_size_MHz": 28.1, "highest_NQR_line_MHz": 8.43}, "Cu": {"Vzz_1e21_V_per_m2": 0.26, "asymmetry": 0.0, "Vzz_axis": "along c", "isotope": "63Cu", "quadrupole_coupling_size_MHz": 1.4, "highest_NQR_line_MHz": 0.702}, "Ga": {"Vzz_1e21_V_per_m2": 8.67, "asymmetry": 0.0, "isotope": "69Ga", "quadrupole_coupling_size_MHz": 35.8, "highest_NQR_line_MHz": 17.9}}}, "structure": {"cell": {"a": 4.162, "c": 6.504}, "sites": [["Hf", "1a", 0, 0, 0], ["Zr", "1b", 0, 0, 0.5], ["Cu", "2h", "1/3", "2/3", 0.2887], ["Ga", "2i", "2/3", "1/3", 0.2261]], "relaxed_in": "r²SCAN", "starting_structure": "a calculated one from the Open Quantum Materials Database"}, "ground_state": {"method": "r²SCAN", "program": "dft", "energy_above_hull_meV_per_atom": 19, "magnetic_order": "none"}, "notes_on_the_results": {"notes": ["At Cu, a coarser mesh of k-points changes the gradient by 15%.", "By Löwdin's projections, Cu's d orbitals hold 9.64 electrons, and dxy + dx²−y² − (dxz + dyz)/2 − dz² is −0.05, with z along the axis of Vzz. These counts move charge from anions to cations, so they compare only between sites with like neighbours, and to about 0.03 electron. A positive imbalance makes Vzz more positive, but uneven p orbitals, which aren't counted, often outweigh it.", "At Hf, Zr and Ga, a coarser mesh of k-points may change the gradient by up to a quarter, or by 0.04 × 10²¹ V/m² where it is small.", "The remaining notes are on the crystal's structure and ground state.", "The crystal lies 19 meV per atom above another structure of this formula, one from OQMD in space group P-6m2 too but with its atoms arranged differently."]}, "run_times": {"this_property": ["r²SCAN single point with electric field gradients (6 atoms, 5,200 k-points): 18 s on 16 vCPUs (AMD EPYC).", "r²SCAN single point with electric field gradients (6 atoms, 2,250 k-points): 56 s on 4 vCPUs (Intel Xeon).", "r²SCAN single point (6 atoms, 1,152 k-points): 38 s on 4 vCPUs (Intel Xeon).", "Together these used 11 vCPU-minutes."]}}